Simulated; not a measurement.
{"formula": "LaScPt2Ga", "space_group": "I-4m2", "property": "relaxed structure and formation energy", "method": {"name": "r²SCAN", "program": "our DFT code", "known_error": "On alloys and other crystals with few anions or none in our tests, it missed measured formation enthalpies by 0.05 eV per atom and volumes by 1.5% on average. Its competing phases and elements may have used any of our builds. Put on one zero, their energies agreed within 0.13 meV per atom in nine of ten, but about one magnetic run in fifty ended in another state."}, "notes": ["A learned potential took the relaxation's first steps, and DFT finished it. No distortion of lower symmetry was looked for, except any that an order of spins or orbitals brings, so the crystal may be unstable against one.", "The values with spin–orbit coupling rest on a further run, with no atom moved. All the others leave it out. In our tests on six compounds, our DFT code and VASP differed by 0.01 eV per atom on average in the coupling's effect on the formation energy.", "The hull is built from a list of measured and predicted phases of these elements, in the same method. Most of those were relaxed by a learned potential and then loosely by DFT, which in a few left the potential's cell as it was.", "In our tests the cohesive energies of 22 transition metals missed by 0.4 eV per atom on average, and a compound carries its elements' errors in proportion.", "The states at the Fermi level are averaged over about 0.1 eV.", "The formation energy is relative to double hcp La, hcp Sc (ferromagnetic in r²SCAN, unlike the real metal; the moments lower that metal by about 40 meV per Sc atom), fcc Pt and α-Ga.", "Our list of phases has no other structure of this formula, so none was compared."], "structure": {"cell": {"a": 4.156, "c": 12.167}, "sites": [["La", "2a", 0, 0, 0], ["Sc", "2c", 0, 0.5, 0.25], ["Pt", "4e", 0, 0, 0.3882], ["Ga", "2d", 0, 0.5, 0.75]], "relaxed_in": "r²SCAN", "before_relaxation": {"source": "a calculated one from the Alexandria database", "space_group": "I-4m2", "cell": {"a": 4.164, "c": 12.285}, "sites": [["La", "2a", 0, 0, 0], ["Sc", "2c", 0, 0.5, 0.25], ["Pt", "4e", 0, 0, 0.3889], ["Ga", "2d", 0, 0.5, 0.75]]}}, "values": {"formation_energy_eV_per_atom": -1.156, "energy_above_hull_meV_per_atom": 55, "cohesive_energy_eV_per_atom": 5.59, "band_gap_eV": 0.0, "states_at_fermi_level_per_eV_per_atom": 0.82, "unenhanced_sommerfeld_coefficient_mJ_per_K2_per_mol_of_atoms": 1.94, "density_g_per_cm3": 10.18, "volume_Å3_per_atom": 21.01, "magnetic_order": "none", "formation_energy_with_spin_orbit_eV_per_atom": -1.142, "band_gap_with_spin_orbit_eV": 0.0, "states_at_fermi_level_with_spin_orbit_per_eV_per_atom": 0.75, "dimensions_of_bonding": 3, "is_polar": false, "nearest_neighbours_Å": {"Pt–Ga": 2.67, "Sc–Pt": 2.67, "La–Pt": 3.24}, "neighbours": {"La": "8 Pt at 3.24 Å, 4 Sc at 3.68 Å and 4 Ga at 3.68 Å", "Sc": "4 Pt at 2.67 Å, 4 Ga at 2.94 Å and 4 La at 3.68 Å", "Pt": "2 Sc at 2.67 Å, 2 Ga at 2.67 Å, 1 Pt at 2.72 Å and 4 La at 3.24 Å", "Ga": "4 Pt at 2.67 Å, 4 Sc at 2.94 Å and 4 La at 3.68 Å"}, "lowest_mixture_of_other_formulas": [{"formula": "LaScPt2Ga2", "space_group": "P-3m1", "share_of_atoms": 0.6, "formation_energy_eV_per_atom": -1.153, "structure_is_from": "Alexandria"}, {"formula": "LaPt", "space_group": "Cmcm", "share_of_atoms": 0.2, "formation_energy_eV_per_atom": -1.273, "structure_is_from": "the Materials Project"}, {"formula": "ScPt", "space_group": "Cmcm", "share_of_atoms": 0.2, "formation_energy_eV_per_atom": -1.32, "structure_is_from": "OQMD"}], "energy_above_that_mixture_meV_per_atom": 55}, "notes_on_the_results": {"notes": ["The ScPt in the mixture lies 15 meV per atom below a measured form, which is in space group Pm-3m (COD 1523662).", "No lower state came from starting with parallel or opposed spins."]}, "run_times": {"relaxation_and_ground_state": ["The learned potential PET-MAD, first guess at the structure, which DFT may not use (5 atoms): 12 s on 4 vCPUs (AMD EPYC).", "Our DFT code, r²SCAN single point, 13 runs: from 5 s (5 atoms, 288 k-points, light settings) to 27 s (10 atoms, 144 k-points, spin-polarised, light settings) on 4 vCPUs (AMD EPYC), summing to 2.6 min.", "Our DFT code, r²SCAN single point, 2 runs (10 atoms, 144 k-points, spin-polarised, light settings): 10 to 11 s each on 16 vCPUs (AMD EPYC).", "Our DFT code, r²SCAN relaxation (5 atoms, 400 k-points, 5 steps): 16 s on 4 vCPUs (AMD EPYC).", "Our DFT code, r²SCAN single point with band energies (5 atoms, 400 k-points, bands at 184 k-points): 17 s on 4 vCPUs (AMD EPYC).", "Our DFT code, r²SCAN single point with density of states (5 atoms, 243 k-points, 1,944-point k-mesh for the density of states): 16 s on 4 vCPUs (AMD EPYC).", "Our DFT code, r²SCAN+SOC single point with density of states (5 atoms, 243 k-points, 1,944-point k-mesh for the density of states): 16 s on 16 vCPUs (AMD EPYC).", "Together these used 25 vCPU-minutes."]}}